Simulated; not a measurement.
{"formula": "BaZn2As2", "space_group": "Pnma", "property": "point defect", "of": {"defect": "O on As's site", "site": ["As", "4c", 0.3504, 0.25, 0.0399]}, "method": {"name": "r²SCAN supercell at one k-point, searched from several starting structures in PBEsol, corrected for its size, and set against HSE06's band edges", "program": "VASP 6.6.1, with our DFT code for the band edges and the permittivity, and pydefect 0.10.1 for the correction", "known_error": "Twenty donors' levels were 0.15 eV from measured ones on average, but the seven deeper than 0.1 eV were 0.4 off and the worst 1.4; formation energies were 0.5 eV off for Schottky and Frenkel pairs, nearly all in halides, and a like calculation of neutral oxygen vacancies was 0.8 eV off."}, "notes": ["O₂ is taken as no richer than at 1000 K and 1 bar, and all else is at 0 K.", "Only the nearest neighbours are listed, so longer bonds may be left out."], "caution": "Some of these results are doubtful; see the notes after them.", "structure": {"cell": {"a": 10.032, "b": 4.246, "c": 10.874}, "sites": [["Ba", "4c", 0.247, 0.25, 0.3262], ["Zn", "4c", 0.048, 0.25, 0.6172], ["Zn", "4c", 0.099, 0.25, 0.0505], ["As", "4c", 0.3504, 0.25, 0.0399], ["As", "4c", 0.4788, 0.25, 0.6595]], "relaxed_in": "r²SCAN", "starting_structure": "a measured one from the Crystallography Open Database"}, "values": {"host_band_gap_eV": 0.78, "stable_charges": [1, -1], "transition_levels": [{"charges": "+1/-1", "above_valence_band_eV": 0.54, "below_conduction_band_eV": 0.24}], "formation_energy_with_fermi_level_at_valence_band_top_eV": {"+1": 1.14, "-1": 2.21}, "formation_energy_with_fermi_level_in_mid_gap_eV": 1.53, "growth_for_these_energies": {"favours_the_defect": "most", "chemical_potentials_from_elements_at_0_K_eV": {"O": -3.24, "As": -0.79}, "in_equilibrium_with": ["solid BaZn₁₃ from the Materials Project", "solid ZnO from the Materials Project", "solid BaZnO₂ from the Materials Project"]}}, "ground_state": {"method": "r²SCAN", "program": "our DFT code", "energy_above_hull_meV_per_atom": 0, "magnetic_order": "none"}, "notes_on_the_results": {"notes": ["Charges from +1 to −1 were calculated, in a supercell of 60 atoms whose images lie 10.0 Å apart. There, at one mean-value k-point, away from Γ, VASP relaxed 13 defect structures with PBEsol, and then, with r²SCAN, the best at each charge that the defect held. A relaxation stops, often at its first step in the second functional, once it is predicted to gain under 4 meV more in the first or 8 meV in the second, and that gain is counted. One that runs out of steps may have up to 50 meV left. The size correction (after Kumagai and Oba) uses a static permittivity of 19 to 24 by axis, from our DFT code's perturbation theory with r²SCAN. That functional gives this crystal a direct gap of only 0.54 eV, so the permittivity is a rough one, from a coarse k-mesh that avoids the points of high symmetry. Of two sites it is on the one that is lowest at a charge of +1, by 0.73 eV in PBEsol. Its other charges were started only there, and on another site its levels may differ.", "Aligned by the mean electrostatic potential, HSE06's valence-band top lies 0.17 eV below r²SCAN's, and its conduction-band bottom 0.10 eV above r²SCAN's, whose gap is 0.51 eV with the supercell's settings. Unless it is said below, a deep level stays put while those edges move, so its depth changes by that edge's shift.", "The level (+1/−1) takes more than one electron at once (negative U), and there the charge 0 lies 0.23 eV higher by a hydrogen-like estimate.", "At a charge of +1, it has 2 Zn at 2.00 to 2.02 Å and 3 Ba at 2.73 to 3.37 Å, where As had 4 Zn at 2.50 to 2.62 Å and 3 Ba at 3.29 Å (of which 2 Zn are now 3.22 to 3.55 Å away), and lies 0.7 Å off the site. At a charge of −1, it has 2 Zn at 1.93 to 1.97 Å and 2 Ba at 2.50 to 2.60 Å, where As had 4 Zn at 2.50 to 2.62 Å and 3 Ba at 3.29 Å (of which 1 Ba is now 3.87 Å away and 2 Zn are now 3.50 Å away), and lies 1.2 Å off the site, and one Zn atom has moved 1.9 Å towards the defect's site.", "The remaining notes are on the crystal's structure and ground state.", "Learned potentials relaxed some other structures of this formula and put them higher, and DFT didn't calculate them, so one may still be lower.", "At its size, the gap in r²SCAN is typically 20 to 40% too narrow, by our tests, and can be under half the real one."]}, "run_times": {"this_property": ["Our DFT code, r²SCAN single point (20 atoms, 24 k-points): 17 s on 4 vCPUs (Intel Xeon 6975P-C).", "Our DFT code, HSE06 single point (20 atoms, 32 k-points): 1.8 min on 32 vCPUs (AMD EPYC).", "Our DFT code, r²SCAN single point with band energies (20 atoms, 63 k-points, bands at 4 k-points): 18 s on 4 vCPUs (AMD EPYC 9R45).", "Our DFT code, r²SCAN DFPT permittivity and Born charges with their ground state (20 atoms, 20 k-points): 46 s on one H100 GPU.", "Our DFT code, r²SCAN DFPT Γ-point phonons with their ground state (20 atoms, 20 k-points): 24 min on 16 vCPUs (AMD EPYC).", "pydefect, finite-size charge corrections, 12 runs: 2 to 3 s each on 4 vCPUs, summing to 31 s.", "Its runs, timed or not, include those on the perfect crystal, and any on an element, but not those behind its hull of competing phases."]}}